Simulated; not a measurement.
{"formula": "Y4AgAl", "space_group": "P4/mmm", "property": "electric field gradients and quadrupole couplings", "method": {"name": "r²SCAN", "program": "dft", "known_error": "In our tests on 74 crystals, none a known magnet or with a U, 83 quadrupole couplings lay typically 10% from the measured ones, but small ones can be far off, and in four salts with nearly degenerate d orbitals Fe's Mössbauer splittings were mostly 1.6 to 3 times too large."}, "notes": ["The gradients are for atoms at rest. Vzz is the tensor's principal value of largest size. A coupling is the size of eQVzz/h, for the isotope's tabulated quadrupole moment Q (Stone, IAEA, INDC(NDS)-0833, 2021). A site's number counts its element's sites in the structure's order.", "The gradients are those of the magnetic state, whose order, uneven filling of the orbitals or slight distortion can give a site a gradient or an asymmetry that the structure's symmetry forbids. Where it makes a site's atoms differ, the largest is given. An NQR line leaves out the hyperfine field of that order, which would split it.", "The remaining notes are on the crystal's structure and ground state.", "r²SCAN can give a metal moments that are too large, or that the real one lacks, and can choose the wrong order."], "caution": "Some of these results are doubtful; see the notes after them.", "structure": {"cell": {"a": 3.651, "c": 12.145}, "sites": [["Y", "2g", 0, 0, 0.3523], ["Y", "2h", 0.5, 0.5, 0.1483], ["Ag", "1a", 0, 0, 0], ["Al", "1d", 0.5, 0.5, 0.5]], "relaxed_in": "r²SCAN", "starting_structure": "a calculated one from the Alexandria database"}, "values": {"sites": {"Y1": {"Vzz_1e21_V_per_m2": 1.39, "asymmetry": 0.0}, "Y2": {"Vzz_1e21_V_per_m2": 1.76, "asymmetry": 0.0}, "Ag": {"Vzz_1e21_V_per_m2": -2.97, "asymmetry": 0.0}, "Al": {"Vzz_1e21_V_per_m2": -0.99, "asymmetry": 0.0, "Vzz_axis": "along c", "isotope": "27Al", "quadrupole_coupling_size_MHz": 3.5, "highest_NQR_line_MHz": 1.05}}}, "ground_state": {"method": "r²SCAN", "program": "dft", "energy_above_hull_meV_per_atom": 36, "magnetic_order": "antiferromagnetic", "kind_of_order_is_decided_in_this_method": false}, "notes_on_the_results": {"notes": ["By Löwdin's projections, Al's p orbital along the axis of Vzz holds 0.92 electrons, and the two across it 0.77 each on average. These counts move charge from anions to cations, so they compare only between sites with like neighbours, and to about 0.03 electron. In our tests an imbalance of under 0.2 electron followed the gradient poorly.", "At Y1, Y2 and Ag, a coarser mesh of k-points may change the gradient by up to a quarter, or by 0.04 × 10²¹ V/m² where it is small.", "The remaining notes are on the crystal's structure and ground state.", "The magnetic order is undecided, since the lowest states are too close to rank with confidence."]}, "run_times": {"this_property": ["r²SCAN single point with electric field gradients, 2 runs (12 atoms, spin-polarised): 24 s (288 k-points) and 33 s (676 k-points) on 16 vCPUs (AMD EPYC).", "r²SCAN single point (12 atoms, 288 k-points, spin-polarised): 28 s on 16 vCPUs (AMD EPYC).", "Together these used 23 vCPU-minutes."]}}